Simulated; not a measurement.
{"formula": "CuFeO(PO4)", "space_group": "Pnma", "property": "lattice thermal conductivity", "of": {"temperature_K": 300}, "method": {"name": "the phonons' Boltzmann equation with three-phonon, four-phonon and isotope scattering but none by spins, and wave-like tunnelling between branches, on forces from r²SCAN+U", "program": "The DFT code, phono3py 4.13 and FourPhonon 1.3, with our own scripts for the force constants", "known_error": "In our test of r²SCAN near 300 K on 44 crystals that are bonded in three dimensions, it lay typically 13% above single crystals' measured values and 50% above polycrystals', and one in ten was off by a factor of 2. None of those was a metal or a magnet, or held hydrogen."}, "notes": ["The conductivity is a mean over directions, for the perfect lattice as it is at 0 K, whether or not that survives to this temperature.", "The force constants were fitted to the forces in 22 randomly displaced supercells, with Born charges found by perturbation theory with PBEsol+U, on the crystal as relaxed in that, with a U of 7 eV on Cu and 3.5 eV on Fe.", "The strongest bonds set the cubic forces' share, which says little of a loosely held atom.", "The carriers' medians are weighted by the heat that each mode carries, and that of the free path needn't be the product of the other two. These medians follow whichever modes still carry the heat, so more scattering can raise them.", "Branches are counted from the lowest at each wavevector.", "The phonons' mesh has 175 wavevectors, and a listed mode's share of the heat is that of all its equivalent wavevectors together. The modes nearest Γ also stand for the longer waves that the mesh misses, so their shares, and those of the lowest frequencies, depend on the mesh.", "Tunnelling between branches is in the conductivity, and is left out of the shares of the heat and of the medians.", "The grains' walls are taken to scatter every phonon. The values by axis within one grain have the bulk crystal's tunnelling.", "An element's sites are numbered in the order in which the structure lists them.", "The heat capacity and the diffusivity too are the vibrations' alone.", "Wavevectors q are in the reciprocal axes of the conventional cell.", "The remaining notes are on the crystal's structure and ground state.", "r²SCAN+U can choose the wrong magnetic order, or give one to a crystal that really has none."], "caution": "The crystal's structure or ground state is in some doubt; see the notes after the results.", "structure": {"cell": {"a": 7.582, "b": 6.408, "c": 7.146}, "sites": [["Cu", "4a", 0, 0, 0], ["Fe", "4c", 0.1754, 0.25, 0.2871], ["P", "4c", 0.3919, 0.25, 0.869], ["O", "4c", 0.0684, 0.25, 0.5312], ["O", "4c", 0.236, 0.25, 0.0039], ["O", "4c", 0.415, 0.25, 0.3695], ["O", "8d", 0.1236, 0.5564, 0.2399]], "relaxed_in": "r²SCAN+U (U = 2.5 eV on Fe)", "starting_structure": "a measured one from the Crystallography Open Database"}, "values": {"conductivity_W_per_m_K": 4.8, "conductivity_by_axis_W_per_m_K": {"a": 3.2, "b": 6.4, "c": 5.0}, "isotopically_pure_conductivity_W_per_m_K": 4.9, "conductivity_in_100_nm_grains_W_per_m_K": 3.4, "conductivity_by_axis_within_one_100_nm_grain_W_per_m_K": {"a": 2.2, "b": 4.3, "c": 3.7}, "frequency_below_which_heat_is_carried_in_100_nm_grains_cm-1": {"50%": 86, "90%": 226}, "percent_of_heat_by_the_lowest_three_branches_in_100_nm_grains": 58, "lattice_thermal_diffusivity_mm2_per_s": 1.8, "isochoric_heat_capacity_MJ_per_m3_K": 2.64, "heat_carriers": {"median_free_path_nm": 30, "median_speed_km_per_s": 3.2, "median_lifetime_ps": 8.9, "percent_of_heat_capacity_that_carries_half_the_heat": 0.53}, "frequency_below_which_heat_is_carried_cm-1": {"50%": 68, "90%": 182}, "percent_of_heat_by_frequency_cm-1": {"0 to 50": 34, "50 to 100": 39, "100 to 150": 12, "150 to 200": 7, "200 to 250": 3, "250 to 300": 2, "over 300": 4}, "percent_of_heat_by_branch": {"1": 26, "2": 25, "3": 19, "4": 2, "5": 1, "6": 2, "7 to 96": 24}, "modes_that_carry_the_most_heat": [{"branch": 2, "at": "q = (0, 1/7, 0)", "equivalent_wavevectors": 2, "frequency_cm-1": 33, "speed_km_per_s": 4.3, "lifetime_ps": 57, "percent_of_heat": 5.1}, {"branch": 3, "at": "q = (0, 1/7, 0)", "equivalent_wavevectors": 2, "frequency_cm-1": 59, "speed_km_per_s": 7.6, "lifetime_ps": 18, "percent_of_heat": 4.9}, {"branch": 1, "at": "q = (1/5, 0, 0)", "equivalent_wavevectors": 2, "frequency_cm-1": 28, "speed_km_per_s": 3.2, "lifetime_ps": 75, "percent_of_heat": 4.7}, {"branch": 1, "at": "q = (0, 1/7, 0)", "equivalent_wavevectors": 2, "frequency_cm-1": 24, "speed_km_per_s": 3.2, "lifetime_ps": 91, "percent_of_heat": 4.5}, {"branch": 3, "at": "q = (0, 0, 1/5)", "equivalent_wavevectors": 2, "frequency_cm-1": 69, "speed_km_per_s": 7.2, "lifetime_ps": 12, "percent_of_heat": 4.0}, {"branch": 3, "at": "q = (1/5, 1/7, 0)", "equivalent_wavevectors": 4, "frequency_cm-1": 77, "speed_km_per_s": 6.5, "lifetime_ps": 10, "percent_of_heat": 4.0}, {"branch": 2, "at": "q = (0, 0, 1/5)", "equivalent_wavevectors": 2, "frequency_cm-1": 40, "speed_km_per_s": 4.1, "lifetime_ps": 34, "percent_of_heat": 3.7}, {"branch": 2, "at": "q = (1/5, 0, 1/5)", "equivalent_wavevectors": 4, "frequency_cm-1": 47, "speed_km_per_s": 3.5, "lifetime_ps": 22, "percent_of_heat": 2.8}], "heat_capacity_weighted_anharmonic_linewidth_percent_of_frequency": 1.9, "cubic_forces_at_classical_thermal_displacements_percent_of_harmonic": 15, "four_phonon_percent_of_heat_carrying_phonons_scattering": 12, "tunnelling_percent_of_conductivity": 11}, "ground_state": {"method": "r²SCAN+U", "program": "dft", "energy_above_hull_meV_per_atom": 0, "magnetic_order": "antiferromagnetic"}, "notes_on_the_results": {"notes": ["The forces are those of the antiferromagnetic state that was calculated, at 0 K. Its spins then have less symmetry than the crystal, so the fit averages the force constants over their domains, and misses the harmonic forces by 0.3%. Heat that the spins carry is left out, and so is their scattering of phonons. That scattering would lower the lattice's part, above all where the spins are disordered. In our test at 300 K, MnF₂, MnO and MnTe, and NiO and Fe₂O₃ with a U, came out at 0.7 to 1.4 times their measured conductivities, but Cr₂O₃ at 3.4 times.", "The conductivity would be 13% higher without four-phonon scattering, and unchanged in the relaxation-time approximation.", "Our own correction for the longest sound waves, which phono3py's mesh samples poorly, gives 17% of the conductivity.", "Tunnelling isn't calculated again for the mean values without four-phonon scattering, with one isotope of each element and in grains, but is held at 0.51 W/(m K).", "By the fitted force constants, the lowest optical mode at Γ is 90 cm⁻¹, with 38% of its kinetic energy on O (18% on O4 and 17% on O1), 34% on Cu and 24% on Fe; and the lowest mode of the waves that double the cell, at q = (1/2, 0, 0), is 68 cm⁻¹, moving the atoms mostly along b, with 33% of its kinetic energy on O (12% on O4), 32% on Cu, 22% on Fe and 13% on P.", "A separate calculation of its harmonic spectrum, by frozen waves, found no imaginary mode at its own wavevectors.", "The remaining notes are on the crystal's structure and ground state.", "In its magnetic order, a distortion shifts atoms by up to 0.02 Å, which is averaged out in the structure that is given.", "The crystal has moments on Cu, which has no U, and in our tests on such compounds the gap in r²SCAN+U was typically a third of HSE06's."]}, "run_times": {"this_property": ["Drawing of randomly displaced supercells: 6 s on 4 vCPUs (Intel Xeon).", "r²SCAN+U single point, 26 runs (spin-polarised): from 91 s (192 atoms, 3 k-points) to 14 min (256 atoms, 6 k-points) on 16 vCPUs, summing to 2.3 h.", "PBEsol+U single point, 3 runs (64 atoms, spin-polarised): from 36 s (18 k-points) to 79 s (60 k-points) on 16 vCPUs (AMD EPYC), summing to 2.8 min.", "PBEsol+U search for the lowest filling of the orbitals (64 atoms, 4 k-points, spin-polarised, light settings): 3.5 min on 4 vCPUs (AMD EPYC).", "PBEsol+U relaxation (64 atoms, 18 k-points, spin-polarised, 7 steps): 70 s on 16 vCPUs (AMD EPYC).", "PBEsol+U single point with band energies, 2 runs (64 atoms, 60 k-points, spin-polarised): 2.9 min (bands at 45 k-points) and 3.0 min (bands at 40 k-points) on 16 vCPUs (AMD EPYC).", "PBEsol+U DFPT permittivity and Born charges with their ground state (64 atoms, 24 k-points, 96-point k-mesh for the field's response in a reduced basis, spin-polarised): 27 min on 32 vCPUs (AMD EPYC).", "phono3py and FourPhonon, phonon Boltzmann transport with three-phonon scattering and randomly sampled four-phonon processes, after a fit of force constants to given forces (32 atoms, 175 three-phonon q-points): 6.3 min on 16 vCPUs (Intel Xeon).", "Together these used 56 vCPU-hours."]}}